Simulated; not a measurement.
{"material": "amorphous Fe₄₅Co₂₈B₁₅Ta₁₂", "nominal_atomic_percent": {"B": 15.0, "Co": 28.0, "Fe": 45.0, "Ta": 12.0}, "how_its_cells_were_made": "The learned potential PET-OMat-S 1.0 cooled 4 melts of about 100 atoms (starting temperature 3300 to 3900 K) at 91 to 110 K/ps, with its pressure corrected to DFT's, to 45% of their starting temperature, and then to 300 K in a few ps. VASP, in r²SCAN at one k-point, with collinear spin from a ferromagnetic start, then relaxed each glass's atoms and volume at 0 K. So fast a quench leaves more disorder than a real glass has, and the composition may really crystallise or unmix.", "cell": "Number 1 of 4. One cell's values scatter about the glass's.", "atoms_in_the_cell": {"B": 15, "Co": 27, "Fe": 44, "Ta": 12}, "structure": {"method": "A learned potential's quench, relaxed in r²SCAN by VASP.", "cubic_cell_side_angstrom": 10.348, "positions_angstrom": {"B": [[3.49, 5.83, 7.93], [5.06, 7.82, 3.99], [8.32, 7.21, 10.11], [0.39, 5.68, 7.35], [7.06, 4.72, 7.58], [3.33, 2.78, 1.22], [0.5, 3.38, 2.99], [7.89, 2.89, 3.23], [5.47, 0.67, 3.96], [0.38, 7.64, 1.9], [4.09, 0.6, 6.45], [3.49, 7.22, 3.33], [9.2, 0.35, 3.62], [7.73, 5.59, 4.59], [3.27, 4.12, 0.08]], "Co": [[1.7, 3.47, 4.67], [8.18, 0.27, 7.0], [2.67, 5.53, 4.27], [5.43, 5.23, 9.09], [3.7, 3.83, 8.33], [5.11, 4.39, 1.38], [6.98, 5.81, 0.72], [8.7, 5.62, 6.57], [5.04, 5.25, 6.76], [0.42, 2.6, 8.76], [7.29, 0.9, 2.9], [0.45, 5.57, 5.17], [0.38, 1.62, 4.49], [7.18, 4.75, 2.9], [10.33, 1.24, 6.77], [2.49, 2.31, 9.69], [4.74, 7.34, 8.02], [4.82, 9.54, 5.25], [3.55, 3.57, 3.12], [0.92, 6.27, 0.38], [7.46, 8.43, 1.15], [9.03, 6.59, 1.6], [7.98, 9.09, 9.13], [3.85, 8.85, 9.76], [0.52, 7.51, 6.34], [9.84, 9.58, 5.15], [0.54, 1.15, 0.51]], "Fe": [[0.74, 10.02, 2.6], [1.66, 0.18, 8.81], [0.09, 3.65, 6.68], [9.31, 4.05, 4.29], [8.3, 2.84, 7.47], [9.02, 7.17, 4.6], [2.44, 7.96, 1.34], [7.11, 3.86, 9.64], [4.71, 1.47, 2.17], [3.29, 9.38, 7.46], [9.11, 4.22, 1.73], [9.04, 8.79, 2.77], [9.71, 7.17, 8.53], [6.86, 4.0, 5.56], [0.6, 5.52, 2.75], [2.27, 4.98, 6.59], [4.16, 3.65, 5.45], [0.01, 9.33, 7.64], [6.99, 1.36, 8.98], [6.98, 2.59, 1.31], [4.26, 0.93, 8.6], [5.93, 7.7, 9.93], [6.0, 1.4, 5.95], [4.86, 7.42, 1.75], [9.0, 2.55, 10.28], [2.01, 1.82, 2.69], [9.44, 0.68, 8.93], [5.82, 9.4, 2.68], [3.42, 9.44, 3.27], [8.36, 1.79, 5.04], [3.64, 6.22, 10.06], [5.83, 2.82, 3.77], [3.0, 5.57, 1.92], [8.44, 8.26, 6.81], [8.42, 0.33, 0.83], [1.62, 4.73, 8.97], [5.05, 5.5, 3.86], [7.0, 7.15, 3.13], [9.56, 1.94, 2.37], [7.26, 6.65, 8.34], [3.61, 1.47, 4.53], [4.94, 2.59, 10.14], [5.75, 3.03, 7.66], [1.12, 3.57, 0.94]], "Ta": [[1.28, 7.78, 3.92], [3.49, 7.37, 5.77], [9.38, 4.92, 9.32], [6.39, 7.03, 5.81], [1.93, 7.48, 8.51], [5.84, 10.29, 0.34], [5.91, 9.44, 7.58], [2.43, 2.16, 6.95], [10.3, 8.88, 0.07], [7.3, 9.52, 4.8], [1.92, 10.04, 5.54], [2.92, 0.25, 0.83]]}}, "density": {"method": "The volume that VASP's r²SCAN gave after the learned potential's quench.", "known_error": "Against 31 measured amorphous metals it was 3% high on average, and its root-mean-square error in a change was 9%.", "g_per_cm3": 9.56}}